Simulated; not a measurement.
{"formula": "Sc4Cu2AgGa", "space_group": "R-3m", "property": "electric field gradients and quadrupole couplings", "method": {"name": "r²SCAN", "program": "dft", "known_error": "In our tests on 74 crystals, 83 quadrupole couplings of various elements lay typically 10% from the measured ones, and within 25% four times in five, though small ones can be far off."}, "notes": ["The gradients are for atoms at rest. Vzz is the tensor's principal value of largest size. A coupling is the size of eQVzz/h, for the isotope's tabulated quadrupole moment Q (Stone, IAEA, INDC(NDS)-0833, 2021). A site's number counts its element's sites in the structure's order."], "caution": "Some of these results are doubtful; see the notes after them.", "structure": {"cell": {"a": 4.68, "c": 23.006}, "sites": [["Sc", "6c", 0, 0, 0.1263], ["Sc", "6c", 0, 0, 0.3762], ["Cu", "6c", 0, 0, 0.2499], ["Ag", "3a", 0, 0, 0], ["Ga", "3b", 0, 0, 0.5]], "relaxed_in": "r²SCAN", "starting_structure": "a calculated one from the Alexandria database"}, "values": {"sites": {"Sc1": {"Vzz_1e21_V_per_m2": -0.11, "asymmetry": 0.0, "isotope": "45Sc", "quadrupole_coupling_size_MHz": 0.563, "highest_NQR_line_MHz": 0.121}, "Sc2": {"Vzz_1e21_V_per_m2": -0.05, "asymmetry": 0.0, "isotope": "45Sc", "quadrupole_coupling_size_MHz": 0.255, "highest_NQR_line_MHz": 0.055}, "Cu": {"Vzz_1e21_V_per_m2": 0.05, "asymmetry": 0.0, "Vzz_axis": "along c (towards a neighbouring Sc)", "isotope": "63Cu", "quadrupole_coupling_size_MHz": 0.245, "highest_NQR_line_MHz": 0.123}, "Ag": {"Vzz_1e21_V_per_m2": -1.66, "asymmetry": 0.0}, "Ga": {"Vzz_1e21_V_per_m2": -0.54, "asymmetry": 0.0, "isotope": "69Ga", "quadrupole_coupling_size_MHz": 2.22, "highest_NQR_line_MHz": 1.11}}}, "ground_state": {"method": "r²SCAN", "program": "dft", "energy_above_hull_meV_per_atom": 24, "magnetic_order": "none"}, "notes_on_the_results": {"notes": ["At Cu, a coarser mesh of k-points changes the gradient by 12%.", "By Löwdin's projections, Cu's d orbitals hold 9.70 electrons, and dxy + dx²−y² − (dxz + dyz)/2 − dz² is 0.00, with z along the axis of Vzz. These counts move charge from anions to cations, so they compare only between sites with like neighbours, and to about 0.03 electron. A positive imbalance makes Vzz more positive, but uneven p orbitals, which aren't counted, often outweigh it.", "At Sc1, Sc2, Ag and Ga, a coarser mesh of k-points may change the gradient by up to a quarter, or by 0.04 × 10²¹ V/m² where it is small."]}, "run_times": {"this_property": ["r²SCAN single point with electric field gradients (8 atoms, 2,916 k-points): 16 s on 16 vCPUs (AMD EPYC).", "r²SCAN single point with electric field gradients (8 atoms, 1,372 k-points): 32 s on 4 vCPUs (AMD EPYC).", "r²SCAN single point (8 atoms, 784 k-points): 25 s on 4 vCPUs (AMD EPYC).", "Together these used 8.1 vCPU-minutes."]}}